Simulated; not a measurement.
{"formula": "C8H15N3O2S", "space_group": "P-1", "property": "spin–orbit splittings at the band edges", "method": {"name": "r²SCAN with spin–orbit coupling", "program": "dft", "known_error": "In our tests on 11 semiconductors with no atom heavier than tellurium, r²SCAN's split-off energies were typically 5% under the measured ones (in Carrier and Wei, arXiv:cond-mat/0403409), while its gaps are usually too narrow, and its spin splittings have had only one test against measurement (Sakano et al., arXiv:1205.3005)."}, "notes": ["The bands, and so the gap, were made self-consistent with spin–orbit coupling, with no atom moved.", "The crystal has an inversion, which with time reversal keeps every level twofold, so no band's spins are split.", "Coordinates of k are in the reciprocal axes of the conventional cell.", "The remaining notes are on the crystal's structure and ground state.", "In a crystal of molecules, the gap in r²SCAN+rVV10 was typically 35 to 45% narrower than by G₀W₀ in our tests."], "structure": {"cell": {"a": 8.326, "b": 8.696, "c": 8.845, "alpha": 99.28, "beta": 117.36, "gamma": 108.91}, "sites": [["C", "2i", 0.0772, 0.0384, 0.2795], ["C", "2i", 0.0969, 0.3748, 0.6439], ["C", "2i", 0.1393, 0.0278, 0.8808], ["C", "2i", 0.2159, 0.7779, 0.858], ["C", "2i", 0.2807, 0.5222, 0.8194], ["C", "2i", 0.3463, 0.0087, 0.7584], ["C", "2i", 0.4084, 0.7545, 0.7215], ["C", "2i", 0.4283, 0.9135, 0.7018], ["H", "2i", 0.0413, 0.6186, 0.3807], ["H", "2i", 0.0829, 0.037, 0.405], ["H", "2i", 0.0864, 0.2494, 0.6546], ["H", "2i", 0.1087, 0.3825, 0.5271], ["H", "2i", 0.1401, 0.9543, 0.2495], ["H", "2i", 0.145, 0.0105, 1.0018], ["H", "2i", 0.1716, 0.1715, 0.3018], ["H", "2i", 0.2302, 0.1652, 0.9142], ["H", "2i", 0.2652, 0.52, 0.9346], ["H", "2i", 0.2616, 0.5652, 0.2356], ["H", "2i", 0.4197, 0.5149, 0.8501], ["H", "2i", 0.4449, 0.6495, 0.4603], ["H", "2i", 0.4514, 0.5103, 0.3111], ["H", "2i", 0.4974, 0.7144, 0.3055], ["H", "2i", 0.5115, 0.9662, 0.6428], ["O", "2i", 0.3581, 0.1525, 0.7461], ["O", "2i", 0.4737, 0.6603, 0.6676], ["N", "2i", 0.2395, 0.9337, 0.8358], ["N", "2i", 0.3062, 0.6938, 0.8061], ["N", "2i", 0.4139, 0.6114, 0.3279], ["S", "2i", 0.0823, 0.6927, 0.9468]], "relaxed_in": "r²SCAN+rVV10", "starting_structure": "a measured one from the Crystallography Open Database"}, "values": {"r²SCAN_gap_without_the_coupling_eV": 3.32, "r²SCAN_gap_with_the_coupling_eV": 3.32, "valence_top_at": "zone-boundary point k = (0, 0, 0.5)", "conduction_bottom_at": "Γ", "valence_spin_splitting_meV": 0, "valence_spin_splitting_coefficient_α_eV_Å": 0, "conduction_spin_splitting_meV": 0, "conduction_spin_splitting_coefficient_α_eV_Å": 0}, "ground_state": {"method": "r²SCAN+rVV10", "program": "dft", "energy_above_hull_meV_per_atom": 114, "magnetic_order": "none"}, "notes_on_the_results": {"notes": ["Without the coupling, neither edge is a threefold level that lies clear of the other bands, so no split-off energy is given.", "The remaining notes are on the crystal's structure and ground state.", "Its volume ends 6% smaller than in the measured structure from which it began. The calculation leaves out thermal and zero-point expansion."]}, "run_times": {"this_property": ["r²SCAN single point, 2 runs (58 atoms): 8 s (3×3×3 k-mesh) and 20 s (100 k-points) on 16 vCPUs (AMD EPYC).", "r²SCAN single point with band energies, 3 runs (58 atoms, 3×3×3 k-mesh): from 10 s (bands at 15 k-points) to 22 s (bands at 106 k-points) on 16 vCPUs (AMD EPYC), summing to 47 s.", "r²SCAN+SOC single point with band energies (58 atoms, 3×3×3 k-mesh, with a search for the band edges over many further k-points): 23 s on 16 vCPUs (AMD EPYC).", "Together these used 26 vCPU-minutes."]}}